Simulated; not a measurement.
{"property": "capture of carriers at a defect's level", "host": "α-Al₂O₃", "formula": "Al2O3", "space_group": "R-3c", "defect": "C on a site of Al", "symbol": "C_Al", "level": "(+3/+2)", "series": ["Capture at the levels of C_Al in α-Al₂O₃", "Capture at the (+3/+2) level of C_Al in α-Al₂O₃, alone and with a neighbouring defect", "Capture at the (+3/+2) level of defects on a site of Al in α-Al₂O₃", "Capture at the (+3/+2) level of C on a cation's site, in several hosts"], "method": "Every value is calculated by DFT, and not measured, in our plane-wave PAW DFT code. Each is under its method's name: the screened hybrid HSE06; DD-r²SCAN, which is r²SCAN with a share of 1/ε∞ = 0.322 of unscreened exact exchange; the middle-range hybrid HISS; or plain r²SCAN, whose gap is too narrow. The cell has 190 sites, on r²SCAN's lattice, with one mean-value k-point and smooth cutoffs centred on 510 eV (HSE06 and HISS) and 540 eV (DD-r²SCAN and r²SCAN). Each charge's start came from a search of many sites, shapes and spins in r²SCAN and HSE06, on an earlier build. HSE06 relaxed those starts. To find two states that a downhill path joins, one charge's structure is then given the other charge and relaxed. Each method relaxed both states at those spins, and followed each along the line through the minima, with closed shells kept unpolarised. Lower electronic states were searched for at both minima's structures, and not at the other points. The points take a looser SCF tolerance than the default, which moved a test's energy by under 0.2 meV. Where the carrier leaves its orbital on the defect, the difference of the two curves is extended as a straight line. Levels have Kumagai and Oba's correction (Phys. Rev. B 89, 195205), and count from that method's own band edges. The ions beyond the cell are added, as a second vibration that a point charge displaces, to the relaxation energies, Huang–Rhys factors, light, barriers and cross-sections. Cross-sections follow Alkauskas, Yan and Van de Walle (Phys. Rev. B 90, 075202), on each method's anharmonic curves. All take HSE06's electron–phonon coupling with the bands within 26 meV of the edge, uncorrected for the cell's charge, and a point charge's Sommerfeld factor at HSE06's harmonic mean mass. That analysis is by our own code. There is no spin–orbit coupling, dispersion term, vibrational entropy or narrowing of the gap by vibrations.", "lab_check": {"result": "This kind missed most of the marks that were set before it was compared with measurements. Only its levels passed. The figures are HSE06's, mostly for Si, Ge and GaN, and no gate oxide or silicon nitride was checked.", "levels": "Passed in HSE06 and DD-r²SCAN, and missed in the other two. 55 of 57 were found, and missed by 0.13 eV on average (10% of the gap), and by up to 0.67. DD-r²SCAN's missed by 0.13, HISS's by 0.18 and r²SCAN's by 0.28. Differences within a host missed by 0.14 eV, which is 90% of their mean size, though those over 0.2 eV had the right sign in 93% of pairs. The only three in oxides (Ga₂O₃ and ZnO) were all about 0.4 eV too shallow (34 to 71% of their depth). HSE06's gaps of GaN and AlN are 8% too narrow, and the other hybrids' 5 to 16% too wide. Oxides' gaps may be further off.", "relaxation_energies": "Missed. 20 were too large by 0.17 eV on average (53% of the measured mean), as an offset and not a factor, and the other hybrids' were larger still. In GaN about 0.07 eV of that comes from how the measured ones are defined. Changes within a host were good to 28%, and those over 0.1 eV had the right sign in 96% of pairs. Ten phonon energies were 37% too low, largely as they leave out the ions beyond the cell.", "light": "Missed. All 16 energies were too low, by 0.45 eV on average (17%; DD-r²SCAN's missed by 12% and HISS's by 11%) and by up to 1.3 in ZnO, though changes over 0.2 eV within a host all had the right sign. Ten widths in GaN were within 11% on average, but their order was unreliable.", "cross_sections": "Missed badly. 30 of 44 got a value. The 16 that release under three times their relaxation energy were off by a median factor of 10, and by up to 10⁵. The other 14 were off by a median factor of about 6,000, and by up to 10¹⁰ or more, nearly all too low, as were all 7 at attractive centres.", "barriers": "Missed. The cross-sections' own had a value for only 11, which missed by 0.02 eV on average, or as much as their size. Of the 16 classical barriers on the curves, 8 were under 0.1 eV, and the rest were 0.12 to 2.3 eV. So a high barrier or a small cross-section here doesn't show that the real capture is slow."}, "known_error": "A random sample, of 69 levels of 25 defects, was repeated in HSE06 in a cell about twice as large, at one k-point. In gaps over 2 eV the levels moved by 0.3% of the gap on average, the relaxation energies by 1.5% of their mean and the barriers by 5% of theirs. In narrower gaps those were 1.3%, 7% and 27%, the last mostly in a few cases. Cross-sections typically moved under twofold, but at worst by over 10⁵ (in Ge). By the later, fuller set of those repeats, about one in nine distances between the minima, and one in seven Huang–Rhys factors, moved by 10% or more. Searching 26 crossings in all coordinates changed their barriers by about 20% of their mean, and lowered 5 by over 0.1 eV. In a small cell, VASP's HSE06 repeated 172 sums of the two relaxation energies to 0.3% of their mean in the wider gaps, and to 0.5% in the narrower. In one more it ended in another electronic state, and was 55% higher. A barrier that rests on an extended curve is rough. Searching 61 defects again, with three times the random moves, found a lower state at 7 of their 183 stable charges (4%).", "definitions": "Q is the mass-weighted distance along the straight line from the higher charge's minimum (x = 0) to the lower's (x = 1). A charge's relaxation energy is its energy at the other's structure above its own minimum. Its phonon energy is from the cell's curvature along Q about that minimum, and its Huang–Rhys factor counts the phonons in its relaxation. A barrier on the curves is the least classical energy at which the two states meet, with the carrier at its band's edge. Tunnelling or a crossing off the line can make a real activation energy far lower, and a repulsive centre's field adds to it. Marcus's is (released − λ)²/4λ, for the mean relaxation energy λ, where the two are within twofold. A capture is inverted if it releases more than the final charge's relaxation energy. Light's energies are vertical ones, between the level and that band's edge. They're given where they lie in the gap and both charges keep the carrier on the defect, and don't show that it glows. A width is at half height, for a Gaussian. It takes one vibration along the line for all those in the cell, and so is narrower than they would give wherever soft and stiff ones both take part. A cross-section is for direct capture by many phonons alone, into one final structure, and is the coefficient over √(3kT/m), with the density-of-states mass. It leaves out capture through excited or hydrogen-like states, other vibrations, Auger capture and light, so a real one can be far larger. The carrier is taken to be in its band, though many oxides trap holes by themselves. A host's atom between the sites, with an empty site beside it, has sometimes just swung aside by about 1 Å, with its bonds whole. A small v is a vacancy.", "notes_with_values_in_HSE06_unless_they_name_another_method": ["Some of these results are doubtful; see the notes after them."], "band_gap_eV": {"HSE06": 8.11, "DD-r²SCAN": 10.15, "HISS": 9.45, "r²SCAN": 7.15}, "level_above_valence_band_eV": {"HSE06": 0.27, "DD-r²SCAN": 1.31, "HISS": 0.76, "r²SCAN": -0.32}, "distance_between_the_minima_u½Å": {"HSE06": 1.57, "DD-r²SCAN": 1.66, "HISS": 1.66, "r²SCAN": 1.21}, "longest_move_of_an_atom_Å": {"HSE06": 0.14, "DD-r²SCAN": 0.18, "HISS": 0.18, "r²SCAN": 0.1}, "part_of_each_relaxation_energy_from_ions_beyond_the_cell_eV": 0.39, "states": [{"charge": 3, "net_spin_μB": 2, "structure_in_HSE06": "One C lies 0.80 Å from a 6-fold site of Al, with 3 O at 1.29 Å.", "relaxation_is_a_rough_one_from_an_extended_curve_in": "HSE06 and r²SCAN", "relaxation_energy_eV": {"HSE06": 1.17, "DD-r²SCAN": 1.52, "HISS": 1.51, "r²SCAN": 0.69}, "phonon_energy_meV": {"HSE06": 55, "DD-r²SCAN": 59, "HISS": 59, "r²SCAN": 43}, "Huang_Rhys_factor": {"HSE06": 18.0, "DD-r²SCAN": 23.0, "HISS": 22.0, "r²SCAN": 11.0}}, {"charge": 2, "net_spin_μB": 1, "structure_in_HSE06": "One C lies 0.84 Å from a 6-fold site of Al, with 3 O at 1.28 to 1.29 Å.", "relaxation_energy_eV": {"HSE06": 1.28, "DD-r²SCAN": 1.63, "HISS": 1.63, "r²SCAN": 0.76}, "phonon_energy_meV": {"HSE06": 61, "DD-r²SCAN": 64, "HISS": 64, "r²SCAN": 51}, "Huang_Rhys_factor": {"HSE06": 18.0, "DD-r²SCAN": 23.0, "HISS": 23.0, "r²SCAN": 11.0}}], "electron_capture": {"reaction": "C_Al(+3) + e⁻ → C_Al(+2)", "centre": "attractive", "energy_released_eV": {"HSE06": 7.85, "DD-r²SCAN": 8.84, "HISS": 8.69, "r²SCAN": 7.48}, "barrier_rests_on_an_extended_curve_in": "HSE06, DD-r²SCAN, HISS and r²SCAN", "barrier_on_the_curves_eV": {"HSE06": "over 2.5", "DD-r²SCAN": "over 2.5", "HISS": "over 2.5", "r²SCAN": "over 2.5"}, "Marcus's_barrier_eV": {"HSE06": "over 2.5", "DD-r²SCAN": "over 2.5", "HISS": "over 2.5", "r²SCAN": "over 2.5"}, "emitted_light_eV": {"HSE06": 6.57, "DD-r²SCAN": 7.21, "HISS": 7.06, "r²SCAN": 6.71}, "its_width_at_0_K_eV": {"HSE06": 0.62, "DD-r²SCAN": 0.79, "HISS": 0.79, "r²SCAN": 0.57}, "doubts_on_the_cross_section": "In HSE06 the capture releases over three times its relaxation energy, where one vibration gives far too little, and other routes usually take over. An attractive centre often captures much faster through its hydrogen-like states.", "direct_multiphonon_cross_section_at_300_K_cm²": {"HSE06": "under 1e-24", "DD-r²SCAN": "under 1e-24", "HISS": "under 1e-24", "r²SCAN": "under 1e-24"}, "in_HSE06": {"coupling_eV_per_u½Å": 0.0052, "coupling_taken_at": "C_Al(+3)", "Sommerfeld_factor_at_300_K": 30.0}}, "hole_capture": {"reaction": "C_Al(+2) + h⁺ → C_Al(+3)", "centre": "repulsive", "energy_released_eV": {"HSE06": 0.27, "DD-r²SCAN": 1.31, "HISS": 0.76, "r²SCAN": -0.32}, "barrier_on_the_curves_eV": {"DD-r²SCAN": 0.01}, "Marcus's_barrier_eV": {"HSE06": 0.19, "DD-r²SCAN": 0.01, "HISS": 0.11, "r²SCAN": 0.38}, "absorbed_light_that_frees_the_carrier_eV": {"HSE06": 1.55, "DD-r²SCAN": 2.94, "HISS": 2.39, "r²SCAN": 0.44}, "doubts_on_the_cross_section": "A point charge overstates the repulsion of so heavy or weakly screened a carrier.", "direct_multiphonon_cross_section_at_300_K_cm²": {"HSE06": 3.3e-23, "DD-r²SCAN": 2.2e-20, "HISS": 1.1e-21, "r²SCAN": "under 1e-24"}, "its_range_among_the_hybrids_in_decades": 2.8, "in_HSE06": {"coupling_eV_per_u½Å": 0.027, "coupling_taken_at": "C_Al(+3)", "Sommerfeld_factor_at_300_K": 5.9e-06, "coefficient_at_300_K_cm³_per_s": 2.7e-16, "cross_section_cm²": {"150 K": "under 1e-24", "450 K": 6.7e-22}, "its_activation_energy_near_300_K_eV": 0.2}}, "agreement_between_methods": {"the_level_lies": {"in the gap's lower half": "HSE06, DD-r²SCAN and HISS", "outside the gap": "r²SCAN"}, "the_lower_barrier_on_the_curves_is": {"the hole's": "HSE06, DD-r²SCAN, HISS and r²SCAN"}, "the_electron's_capture_is": {"inverted": "HSE06, DD-r²SCAN, HISS and r²SCAN"}, "the_hole's_capture_is": {"not inverted": "HSE06, DD-r²SCAN, HISS and r²SCAN"}, "range_of_λ_among_the_hybrids_as_percent_of_its_mean": 24}, "atoms_in_HSE06": {"orbital_that_takes_the_carrier": "By Löwdin's projections at x = 0.5 and one k-point, which can make like atoms differ, it has 61% on O5 (mostly p), 14% on O9 (mostly p) and 6% on O4 (mostly p), and 5% on the half of the atoms that is furthest from the defect.", "bonds_and_near_distances_that_change_most_Å_from_+3_to_+2": ["Al2–O5 2.002 → 1.865", "Al1–O5 1.897 → 1.771", "O7–Al1 1.902 → 2.019", "O9–Al4 2.055 → 1.961", "O11–Al3 1.863 → 1.954", "Al3–O5 1.880 → 1.804"], "columns": "atom | place at x = 0, in Å from the defect's middle | move to x = 1, in Å | moments at x = 0 and 1, in μB | Bader charges likewise", "nearest_atoms": ["C1 | 0.00 0.00 0.00 | 0.00 0.00 -0.03 | 0.01 0.00 | 2.39 2.39", "O1 | 0.65 1.11 -0.03 | 0.00 0.01 -0.01 | 0.01 0.01 | -1.40 -1.41", "O2 | -1.29 -0.02 -0.02 | 0.00 0.02 -0.06 | 0.01 0.00 | -1.41 -1.41", "O3 | 0.65 -1.12 0.05 | 0.00 0.01 -0.07 | 0.02 0.01 | -1.40 -1.41", "O4 | -0.77 1.25 2.27 | -0.01 0.05 -0.02 | 0.04 0.01 | -1.67 -1.69", "O5 | -0.76 -1.42 2.33 | 0.02 0.08 -0.07 | 0.71 0.02 | -1.07 -1.69", "O6 | 1.61 0.05 2.34 | 0.00 -0.01 -0.03 | 0.68 0.71 | -1.10 -1.07", "Al1 | -0.05 -2.84 1.30 | -0.05 0.10 0.09 | 0.01 0.00 | 2.59 2.59", "Al2 | -0.05 0.05 3.50 | -0.03 -0.06 -0.11 | 0.01 0.01 | 2.59 2.59", "O7 | 0.71 -3.92 -0.06 | -0.01 0.01 0.02 | 0.00 0.00 | -1.72 -1.72", "Al3 | -2.50 -1.39 3.04 | 0.11 -0.01 -0.04 | 0.01 0.00 | 2.59 2.59", "O8 | 3.08 -0.09 4.25 | 0.01 -0.01 0.01 | 0.18 0.15 | -1.57 -1.61", "O9 | -1.65 -2.65 4.25 | -0.05 -0.03 0.08 | 0.15 0.00 | -1.61 -1.72", "O10 | -1.48 2.77 4.33 | -0.01 0.01 0.01 | 0.00 0.00 | -1.72 -1.72", "O11 | -3.87 -1.37 4.30 | 0.01 -0.01 -0.01 | 0.00 0.00 | -1.73 -1.72", "Al4 | -2.40 -1.35 5.66 | 0.00 -0.03 -0.03 | 0.00 0.00 | 2.59 2.59"]}, "curves_in_HSE06": {"columns": "x | Q in u½Å | the cell's energy in eV above its own minimum, of C_Al(+3) | of C_Al(+2). Brackets mark a point that the curve leaves out, as one charge's electrons are changing their state there or before it, and a dash one that wasn't obtained.", "points": ["-1.66 | -2.62 | 2.602 | –", "-1.23 | -1.93 | 1.402 | –", "-0.81 | -1.27 | 0.604 | (2.091)", "-0.40 | -0.63 | 0.147 | 1.420", "0.00 | 0.00 | 0.000 | 0.885", "0.25 | 0.39 | 0.055 | 0.555", "0.50 | 0.79 | 0.213 | 0.261", "0.75 | 1.18 | 0.452 | 0.067", "1.00 | 1.57 | (0.707) | 0.000", "1.36 | 2.14 | (1.009) | 0.148", "1.73 | 2.72 | – | 0.609", "2.10 | 3.29 | – | 1.409", "2.47 | 3.89 | – | 2.611"]}, "host_crystal": {"primitive_cell_Å": ["-4.7596 0.0000 0.0000", "2.3798 -4.1219 0.0000", "-2.3798 1.3740 4.3321"], "supercell_matrix": [[-2, -3, -1], [0, 2, -1], [3, 0, -1]], "nearest_image_Å": 12.7, "means_over_directions_in_r²SCAN": {"optical_permittivity": 3.1, "static_permittivity": 10.1, "mean_longitudinal_optical_phonon_meV": 108}, "masses_of_one_band_and_valley_in_HSE06": {"electron": {"density_of_states": 0.38, "harmonic_mean": 0.38}, "hole": {"density_of_states": 2.1, "harmonic_mean": 0.9}}}, "notes_on_the_results": {"notes_with_values_in_HSE06_unless_they_name_another_method": ["In HSE06 the carrier moves to other atoms on the way to the conduction band, and the curves follow it. Its first orbital might give a lower barrier.", "In r²SCAN the level lies outside the gap, so one of the two charges would give up its carrier to a band."]}, "run_times": ["HSE06 relaxation and search for lower electronic states in our DFT code, 3 runs (190 atoms): 23 to 35 s each on one H100.", "HSE06 in our DFT code: both charges' relaxations, the points of both curves, and the searches for lower electronic states (190 atoms): 179 s on one H100.", "HSE06 relaxation of the perfect supercell, and band edges in the primitive cell, in our DFT code (190 atoms): 22 s on one H200.", "HSE06 electron–phonon couplings with the band edges in our DFT code (190 atoms): 141 s on one H100.", "DD-r²SCAN in our DFT code: both charges' relaxations, the points of both curves, and the searches for lower electronic states (190 atoms): 249 s on one H100.", "DD-r²SCAN relaxation of the perfect supercell, and band edges in the primitive cell, in our DFT code (190 atoms): 14 s on one H200.", "HISS in our DFT code: both charges' relaxations, the points of both curves, and the searches for lower electronic states (190 atoms): 226 s on one H100.", "HISS relaxation of the perfect supercell, and band edges in the primitive cell, in our DFT code (190 atoms): 28 s on one H200.", "r²SCAN in our DFT code: both charges' relaxations, the points of both curves, and the searches for lower electronic states (190 atoms): 867 s on 32 vCPUs (AMD EPYC 9755).", "r²SCAN relaxation of the perfect supercell, and band edges in the primitive cell, in our DFT code (190 atoms): 12 s on 32 vCPUs (AMD EPYC)."]}